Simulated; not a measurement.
{"title": "C₂H₄(g) → C₂H₄*, at two neighbouring atoms of a step's edge (bare Si and bare Si) on otherwise H-covered Si(001)-2×1 with unrebonded SB steps", "sort": "addition to dangling bonds", "process": "epitaxy on Si from the vapour, or its doping, pretreatment or contamination", "equation": "C₂H₄(g) → C₂H₄*", "surface": "H-covered Si(001)-2×1 with unrebonded SB steps: a strip of the top layer, three dimers long, that repeats every eight surface spacings. The steps cross its dimer rows, and each atom of their edges keeps a dangling bond. Each dangling bond bears H, except at the reacting site. The site is two neighbouring atoms of a step's edge (Si and Si), which are bare. What it costs to uncover a site isn't counted. In the equation, * marks a group on the surface.", "molecules": ["ethylene"], "series": [{"series": "addition to dangling bonds, as the face changes (reaction: C₂H₄(g) → C₂H₄*; crystal: Si; cover of the other sites: H)", "what_changes": "the face", "here": "(001)-2×1 with unrebonded SB steps, at two neighbouring atoms of a step's edge (bare Si and bare Si)"}, {"series": "addition to dangling bonds, as the reaction changes (crystal: Si; face: (001)-2×1 with unrebonded SB steps; cover of the other sites: H; at two neighbouring atoms of a step's edge (bare Si and bare Si))", "what_changes": "the reaction", "here": "C₂H₄(g) → C₂H₄*"}], "method": {"slab": "The slab has 7 atomic layers, and was built at the bulk's r²SCAN+rVV10 lattice constants. Its lowest two layers are held, as is the underside's ending of H. The top's reconstruction and cover were chosen, and weren't tested against others. For this record DFT relaxed all but the 128 held atoms of the slab's 302 (Si₂₀₄H₉₈), in a periodic cell of 15.37 by 30.75 Å at 90° (4.73 nm²) that is 25 Å high.", "dft": "Plane-wave PAW DFT in our DFT code, with a cutoff of 510 eV (around which the plane waves fade out), the single k-point (0.25, 0.25), Gaussian smearing of 0.02 eV and a dipole correction. Each gas is one molecule in a box, at the same cutoff. Structures were converged on r²SCAN+rVV10's own forces, to 0.03 eV/Å unless a doubt says otherwise, by our optimiser, in which a learned potential only chooses the next point. Each energy is then a single point with a search for lower electronic states, magnetic ones included. The values in HSE06-D3(BJ), rev-vdW-DF2 and RPBE are such single points on r²SCAN+rVV10's structures, and not those methods' own minima or saddles. RPBE has no dispersion term, so can put a state that dispersion binds, as it does a large adsorbed molecule, far too high.", "search": "Paths were searched with the potential PET-MAD (PET-MAD-S 1.6, learned from r²SCAN without spin), with D3(BJ) added. From 1 choice of reacting atoms it relaxed 326 poses with the bonds half made, tried to climb from 6 of them to saddles, and drove the bonds from 30 other starts, and found 32 paths, repeats included. DFT puts this surface lowest with parallel spins on its two bare atoms, but the potential knows no spin and searched on the closed shell's structure, so a radical's route could have been missed. 3 of the lowest paths were then tried in DFT. The record gives one that runs downhill from the gas if there is one, and otherwise the lowest, preferring those without side reactions. Each saddle has a negative curvature in DFT, and was followed down on both sides. A lower path, or another reaction altogether, may exist. Any barrier between the gas and the path's start wasn't searched for in DFT.", "zero_point_terms": "They are harmonic, from the vibrations of 15 atoms at and around the reacting bonds, with all the others held. Each is for r²SCAN+rVV10's own states, and needn't suit a method whose value is between others.", "warnings": "The optimiser's points go through the program's interface for dynamics, which can warn of a trajectory's energy whenever the search jumps to an unrelated structure. A real change of electronic state at a given structure shows against its single point, and is then listed as a doubt."}, "known_errors": ["This sort of step missed our check against measurements. Against the measured activation energy of acetylene's sticking on Si(001), with zero-point terms added and the lowest of our mechanisms, r²SCAN+rVV10 was 0.50 eV too low (311% of its size). On the same structures the error was 0.48 eV (302%) in HSE06-D3(BJ), 0.41 eV (255%) in rev-vdW-DF2, 0.01 eV (6%) in RPBE. An apparent activation energy of sticking is only a rough measure of the saddle's energy from the gas.", "In 94 random steps of this kind, a second search with two to four times the tries found a path more than 0.1 eV lower, or one with no barrier, in 6, where barriers averaged 1.0 eV. Six slower ones hadn't ended, and neither search can find a mechanism that wasn't among its routes.", "On our structures, mostly of non-metals, VASP's single points repeated 133 of r²SCAN+rVV10's barriers to 0.008 eV on average (1% of their mean size), and 159 reaction energies to 0.012 eV (1%). A finer k-mesh moved such values by under 0.01 eV on average (under 1%), and by 0.17 eV at most.", "Energies are electronic ones, extrapolated to no smearing, with no zero-point, thermal or entropy terms and no spin–orbit coupling. They hold for this slab and coverage, and the slab's size wasn't varied for this case."], "doubts": ["Some of these results are doubtful; see the notes after them."], "reacting_bonds": {"site_and_mechanism": "one C atom bonds to each site", "bonds_to_form": ["C303–Si27", "C304–Si28"]}, "outcome": "One saddle was found on the path.", "values": [{"quantity": "barrier", "definition": "The energy of the saddle less that of the path's start.", "eV": {"r²SCAN+rVV10": 0.07, "HSE06-D3(BJ)": 0.09, "rev-vdW-DF2": 0.05, "RPBE": 0.02}, "agreement": "The slab's 3 methods with dispersion span 0.04 eV.", "zero_point_term_to_add_eV": {"r²SCAN+rVV10": -0.02}}, {"quantity": "saddle's energy from the gas", "definition": "The energy of the saddle less that of the reactants apart. It's negative where the saddle lies below the gas's level.", "eV": {"r²SCAN+rVV10": -0.43, "HSE06-D3(BJ)": -0.49, "rev-vdW-DF2": -0.56, "RPBE": 0.19}, "agreement": "The slab's 3 methods with dispersion agree on the sign, and span 0.13 eV, or 30% of r²SCAN+rVV10's value. RPBE, without dispersion, has the opposite sign to r²SCAN+rVV10.", "zero_point_term_to_add_eV": {"r²SCAN+rVV10": 0.04}}, {"quantity": "reverse barrier", "definition": "The energy of the saddle less that of the path's end.", "eV": {"r²SCAN+rVV10": 2.03, "HSE06-D3(BJ)": 2.09, "rev-vdW-DF2": 1.86, "RPBE": 1.86}, "agreement": "The slab's 3 methods with dispersion span 0.23 eV, or 11% of r²SCAN+rVV10's value.", "zero_point_term_to_add_eV": {"r²SCAN+rVV10": -0.06}}, {"quantity": "largest rise", "definition": "Each method's own largest rise from one state to a later one, between the reactants and the products, among the states that it calculated. In r²SCAN+rVV10 it's from the path's start to the saddle.", "eV": {"r²SCAN+rVV10": 0.07, "HSE06-D3(BJ)": 0.09, "rev-vdW-DF2": 0.05, "RPBE": 0.19}, "agreement": "The slab's 3 methods with dispersion span 0.04 eV.", "zero_point_term_to_add_eV": {"r²SCAN+rVV10": -0.02}}, {"quantity": "adsorption energy", "definition": "The energy of the path's start less that of the reactants apart. It's negative where the gas binds, before it reacts. Only places near the reacting sites were searched.", "eV": {"r²SCAN+rVV10": -0.5, "HSE06-D3(BJ)": -0.57, "rev-vdW-DF2": -0.61, "RPBE": 0.17}, "agreement": "The slab's 3 methods with dispersion agree on the sign, and span 0.11 eV, or 22% of r²SCAN+rVV10's value. RPBE, without dispersion, has the opposite sign to r²SCAN+rVV10.", "zero_point_term_to_add_eV": {"r²SCAN+rVV10": 0.06}}, {"quantity": "reaction energy", "definition": "The energy of the path's end less that of the reactants apart. It's negative where the step releases energy. The product is the minimum in which this path ends, and may not be the lowest.", "eV": {"r²SCAN+rVV10": -2.45, "HSE06-D3(BJ)": -2.57, "rev-vdW-DF2": -2.42, "RPBE": -1.67}, "agreement": "The slab's 3 methods with dispersion agree on the sign, and span 0.15 eV, or 6% of r²SCAN+rVV10's value. RPBE, without dispersion, has the same sign as r²SCAN+rVV10.", "zero_point_term_to_add_eV": {"r²SCAN+rVV10": 0.11}}], "rate_constants": {"about": "log₁₀ of rates in s⁻¹ over one saddle at one site, by harmonic transition-state theory. Each takes its method's energies, and r²SCAN+rVV10's quantum vibrations of the atoms that the zero-point terms cover, with those under 50 cm⁻¹ raised to that. The spread is that of the methods with dispersion. It isn't the whole error, since tunnelling, other paths, anharmonic motion and the other atoms' entropy are left out. None is given where a barrier is too low for the theory, or from a molecule that the method binds by under 3kT. They haven't been checked against measurements, and aren't rates of growth or etching.", "tables": [{"of": "From the gas over the saddle. It's for a free site and an ideal gas at 1 Torr, and holds while adsorbed molecules mostly desorb again. None is given where they would mostly fill the site.", "rates": [{"celsius": 400, "log10_per_second": {"r²SCAN+rVV10": 4.4, "HSE06-D3(BJ)": 4.8, "rev-vdW-DF2": null, "RPBE": -0.3}}, {"celsius": 600, "log10_per_second": {"r²SCAN+rVV10": 3.9, "HSE06-D3(BJ)": 4.2, "rev-vdW-DF2": 4.6, "RPBE": 0.3}, "spread_in_decades": 0.7}, {"celsius": 800, "log10_per_second": {"r²SCAN+rVV10": 3.6, "HSE06-D3(BJ)": 3.8, "rev-vdW-DF2": 4.2, "RPBE": 0.6}, "spread_in_decades": 0.6}, {"celsius": 1000, "log10_per_second": {"r²SCAN+rVV10": 3.4, "HSE06-D3(BJ)": 3.6, "rev-vdW-DF2": 3.9, "RPBE": 0.9}, "spread_in_decades": 0.5}]}, {"of": "From the path's start over the saddle. The molecule can desorb instead, so this doesn't rank gases by how readily they react.", "rates": [{"celsius": 400, "log10_per_second": {"r²SCAN+rVV10": 12.2, "HSE06-D3(BJ)": 12.1, "rev-vdW-DF2": null, "RPBE": null}}, {"celsius": 600, "log10_per_second": {"r²SCAN+rVV10": 12.4, "HSE06-D3(BJ)": 12.3, "rev-vdW-DF2": null, "RPBE": null}}, {"celsius": 800, "log10_per_second": {"r²SCAN+rVV10": 12.4, "HSE06-D3(BJ)": 12.3, "rev-vdW-DF2": null, "RPBE": null}}, {"celsius": 1000, "log10_per_second": {"r²SCAN+rVV10": 12.5, "HSE06-D3(BJ)": 12.4, "rev-vdW-DF2": null, "RPBE": null}}]}, {"of": "Backwards from the path's end over the saddle.", "rates": [{"celsius": 400, "log10_per_second": {"r²SCAN+rVV10": -1.2, "HSE06-D3(BJ)": -1.6, "rev-vdW-DF2": 0.1, "RPBE": 0.1}, "spread_in_decades": 1.7}, {"celsius": 600, "log10_per_second": {"r²SCAN+rVV10": 2.3, "HSE06-D3(BJ)": 2.0, "rev-vdW-DF2": 3.3, "RPBE": 3.3}, "spread_in_decades": 1.3}, {"celsius": 800, "log10_per_second": {"r²SCAN+rVV10": 4.5, "HSE06-D3(BJ)": 4.2, "rev-vdW-DF2": 5.3, "RPBE": 5.3}, "spread_in_decades": 1.1}, {"celsius": 1000, "log10_per_second": {"r²SCAN+rVV10": 6.0, "HSE06-D3(BJ)": 5.8, "rev-vdW-DF2": 6.7, "RPBE": 6.7}, "spread_in_decades": 0.9}]}]}, "notes": ["In the potential, 28 of the 32 paths that were found reached the product with no saddle."], "states": {"about": "All of these are r²SCAN+rVV10's, unless a key names another method. An atom's number is its place in the cell, and a bonded neighbour is any atom within about 1.3 times the sum of the covalent radii, which at a saddle can be a mere contact. Energies count from the surface before the step, with any arriving gas far away. An imaginary wavenumber is from DFT's curvature along a direction that the optimiser's model gave, so its size is a lower limit. Stiff vibrations are the harmonic ones above 1300 cm⁻¹, of the atoms around the reacting bonds alone. Bader's charges are left out where their basins were doubtful, and on a slab with covalent bonds between like atoms, where their signs can mislead. Löwdin's are on another scale, and are too positive by the electrons that their orbitals miss, as their mean shows. Atoms' moments are Hirshfeld's. A slab's gap and edges are those of the whole thin slab at its k-points, surface states and underside included, so they aren't the material's own. Those points omit Γ, so they can overstate even the slab's gap, and serve only to compare states. Where a molecule has no bound empty level, its LUMO is a state of its box. The dipole is the whole cell's, and is positive where its positive end is on top.", "in_order": [{"state": "the surface before the step", "is": "a minimum", "stiff_vibrations_per_cm": [2158, 2165], "bonded_neighbours_Å": {"Si27": "Si59 2.32, Si3 2.34, Si58 2.35", "Si28": "Si59 2.32, Si4 2.34, Si60 2.35"}, "loewdin_charges_e": {"Si27": 0.01, "Si28": 0.01, "mean of all atoms": 0.04}, "moments_muB": {"cell": -2.0, "Si27": -0.59, "Si28": -0.59}, "gap_eV": {"r²SCAN+rVV10": 1.11, "HSE06-D3(BJ)": 1.45}, "band_edges_from_the_vacuum_eV": {"r²SCAN+rVV10": {"highest_filled": -5.06, "lowest_empty": -3.95}, "HSE06-D3(BJ)": {"highest_filled": -5.25, "lowest_empty": -3.8}}, "dipole_e_Å": 0.43}, {"state": "the arriving gas", "is": "a molecule of C₂H₄", "stiff_vibrations_per_cm": [1384, 1472, 1683, 3119, 3139, 3196, 3226], "bonded_neighbours_Å": {"C303": "H305 1.08, H306 1.08, C304 1.32", "C304": "H308 1.08, H307 1.08, C303 1.32"}, "loewdin_charges_e": {"C303": -0.29, "C304": -0.29, "mean of all atoms": 0.04}, "homo_lumo_gap_eV": {"r²SCAN+rVV10": 6.24, "HSE06-D3(BJ)": 7.1}}, {"state": "the path's start", "is": "a minimum", "energy_eV": -0.5, "lengths_Å": {"C303–Si27": 2.22, "C304–Si28": 3.48}, "stiff_vibrations_per_cm": [1437, 1536, 2126, 2134, 3101, 3112, 3195, 3218], "bonded_neighbours_Å": {"Si27": "C304 2.16, C303 2.22, Si3 2.34, Si58 2.39, Si59 2.40", "Si28": "Si59 2.35, Si60 2.38, Si4 2.39", "C303": "H306 1.08, H305 1.08, C304 1.38, Si27 2.22", "C304": "H307 1.08, H308 1.09, C303 1.38, Si27 2.16"}, "loewdin_charges_e": {"Si27": 0.28, "Si28": -0.27, "C303": -0.25, "C304": -0.25, "mean of all atoms": 0.04}, "gap_eV": {"r²SCAN+rVV10": 0.98, "HSE06-D3(BJ)": 1.48}, "dipole_e_Å": 0.59, "other_bonds_since_the_reactants": "Si27–C304 formed"}, {"state": "the saddle", "is": "a saddle", "energy_eV": -0.43, "lengths_Å": {"C303–Si27": 2.16, "C304–Si28": 3.46}, "imaginary_wavenumber_per_cm": 150, "stiff_vibrations_per_cm": [1444, 1542, 2127, 2135, 3092, 3131, 3183, 3231], "bonded_neighbours_Å": {"Si27": "C303 2.16, Si59 2.34, Si3 2.34, Si58 2.39", "Si28": "Si59 2.34, Si4 2.37, Si60 2.39", "C303": "H305 1.09, H306 1.09, C304 1.37, Si27 2.16", "C304": "H307 1.08, H308 1.08, C303 1.37"}, "loewdin_charges_e": {"Si27": 0.28, "Si28": -0.24, "C303": -0.33, "C304": -0.16, "mean of all atoms": 0.04}, "gap_eV": {"r²SCAN+rVV10": 0.76, "HSE06-D3(BJ)": 1.16}, "dipole_e_Å": 0.64}, {"state": "the path's end", "is": "a minimum", "energy_eV": -2.45, "lengths_Å": {"C303–Si27": 1.93, "C304–Si28": 1.94}, "stiff_vibrations_per_cm": [1425, 1440, 2145, 2152, 3027, 3040, 3080, 3097], "bonded_neighbours_Å": {"Si27": "C303 1.93, Si59 2.31, Si3 2.34, Si58 2.43", "Si28": "C304 1.94, Si59 2.31, Si4 2.34, Si60 2.43", "C303": "H305 1.09, H306 1.09, C304 1.58, Si27 1.93", "C304": "H307 1.09, H308 1.09, C303 1.58, Si28 1.94"}, "loewdin_charges_e": {"Si27": 0.3, "Si28": 0.3, "C303": -0.5, "C304": -0.5, "mean of all atoms": 0.04}, "gap_eV": {"r²SCAN+rVV10": 1.97, "HSE06-D3(BJ)": 2.43}, "dipole_e_Å": 0.54}]}, "structures": {"about": "Positions in Å of the reacting groups and the atoms that hold them, with the vacuum along +z. The slab is periodic in its plane, so two bonded atoms may be printed a cell apart. The minima and saddles are r²SCAN+rVV10's.", "the path's start": "Si3 8.48 15.49 14.97; Si4 10.89 15.31 14.93; Si27 7.77 13.67 13.68; Si28 11.50 13.20 14.00; Si58 5.73 13.47 12.45; Si59 9.78 13.36 12.41; Si60 13.36 13.49 12.55; C303 7.01 12.27 15.21; C304 8.36 12.09 15.03; H305 6.30 11.59 14.76; H306 6.62 12.97 15.94; H307 8.75 11.26 14.45; H308 9.09 12.63 15.62", "the saddle": "Si3 8.47 15.47 14.97; Si4 10.88 15.32 14.93; Si27 7.79 13.64 13.67; Si28 11.45 13.23 13.96; Si58 5.73 13.48 12.46; Si59 9.73 13.37 12.39; Si60 13.36 13.48 12.56; C303 7.22 12.18 15.14; C304 8.56 12.01 15.42; H305 6.69 11.41 14.59; H306 6.62 12.84 15.75; H307 9.14 11.21 14.98; H308 9.08 12.65 16.12", "the path's end": "Si3 8.42 15.49 14.98; Si4 10.82 15.49 14.97; Si27 7.97 13.52 13.80; Si28 11.25 13.51 13.80; Si58 5.86 13.42 12.61; Si59 9.61 13.52 12.17; Si60 13.36 13.41 12.61; C303 8.82 12.17 14.90; C304 10.39 12.23 14.98; H305 8.53 11.19 14.51; H306 8.40 12.22 15.91; H307 10.79 11.23 14.80; H308 10.69 12.49 16.00"}, "notes_on_the_results": {"doubts": ["Another proposed path, which might be lower, came to nothing in DFT. The path has a hump, at which no saddle was found.", "The total spin changes between the reactants apart and the path's start. The crossing between the spin states wasn't calculated, and may lie higher or slow the step."]}, "run_times": ["relaxations with the learned potential PET-MAD and D3(BJ) (302 atoms): 51 s on 8 vCPUs (AMD EPYC).", "r²SCAN+rVV10 relaxation in our DFT code, with the learned potential PET-MAD choosing the steps, 2 runs (302 atoms): 612 to 679 s each on 16 vCPUs (AMD EPYC).", "a run of our DFT code that needed more memory, 23 runs (302 to 308 atoms): 147 to 929 s each on 16 vCPUs (AMD EPYC, AMD EPYC 9755, Intel Xeon).", "r²SCAN+rVV10 single point in our DFT code, with a search for lower electronic states, 10 runs (302 to 308 atoms): 216 to 855 s each on 32 vCPUs (AMD EPYC, AMD EPYC 9755, Intel Xeon).", "r²SCAN+rVV10 single point in our DFT code, with a search for lower electronic states (302 atoms): 1,069 s on 16 vCPUs (AMD EPYC).", "search for the step's paths with the learned potential PET-MAD and D3(BJ), 2 runs (308 atoms): 1,487 to 4,131 s each on 16 vCPUs (AMD EPYC, Intel Xeon).", "r²SCAN+rVV10 relaxation in our DFT code, with the learned potential PET-MAD choosing the steps, 6 runs (302 to 308 atoms): 268 to 858 s each on 32 vCPUs (AMD EPYC, Intel Xeon).", "r²SCAN+rVV10 relaxation of a molecule in our DFT code, with the learned potential PET-MAD choosing the steps (6 atoms): 15 s on 8 vCPUs (AMD EPYC).", "r²SCAN+rVV10 single point of a molecule in our DFT code, with a search for lower electronic states (6 atoms): 28 s on 8 vCPUs (AMD EPYC).", "r²SCAN+rVV10 search for saddles and their ends in our DFT code, with the learned potential PET-MAD choosing the steps, 2 runs (308 atoms): 19,285 to 54,649 s each on 32 vCPUs (AMD EPYC, Intel Xeon).", "search for the lowest product with the learned potential PET-MAD and D3(BJ) (308 atoms): 476 s on 16 vCPUs (AMD EPYC).", "rev-vdW-DF2 single point of a molecule in our DFT code, with a search for lower electronic states (6 atoms): 9 s on 8 vCPUs (AMD EPYC).", "RPBE single point of a molecule in our DFT code, with a search for lower electronic states (6 atoms): 5 s on 8 vCPUs (AMD EPYC).", "HSE06-D3(BJ) single point of a molecule in our DFT code, with a search for lower electronic states (6 atoms): 13 s on 8 vCPUs (AMD EPYC).", "rev-vdW-DF2 single point in our DFT code, with a search for lower electronic states, 3 runs (302 to 308 atoms): 123 to 524 s each on 32 vCPUs (AMD EPYC).", "RPBE single point in our DFT code, with a search for lower electronic states, 3 runs (302 to 308 atoms): 208 to 738 s each on 16 vCPUs (AMD EPYC).", "HSE06-D3(BJ) single point in our DFT code, with a search for lower electronic states (302 atoms): 44 s on one H200.", "HSE06-D3(BJ) single point in our DFT code, with a search for lower electronic states, 2 runs (308 atoms): 50 to 54 s each on one H100.", "r²SCAN+rVV10 force constants by finite differences in our DFT code, 5 runs (308 atoms): 2,807 to 7,193 s each on 16 vCPUs (AMD EPYC, Intel Xeon).", "r²SCAN+rVV10 force constants by finite differences in our DFT code (6 atoms): 66 s on 8 vCPUs (AMD EPYC).", "r²SCAN+rVV10 force constants by finite differences in our DFT code (302 atoms): 2,759 s on 32 vCPUs (AMD EPYC).", "rev-vdW-DF2 single points on 3 structures in our DFT code, with a search for lower electronic states (308 atoms): 386 s on 32 vCPUs (AMD EPYC).", "RPBE single points on 3 structures in our DFT code, with a search for lower electronic states (308 atoms): 1,369 s on 16 vCPUs (AMD EPYC 9755).", "HSE06-D3(BJ) single points on 3 structures in our DFT code, with a search for lower electronic states (308 atoms): 148 s on one H100."]}